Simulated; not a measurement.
{"formula": "Sc2Pt2GeSi3", "space_group": "Cm", "property": "orbital make-up of the electronic states", "method": {"name": "r²SCAN, with Löwdin's projections of the states", "program": "our DFT code", "known_error": "In our tests on 61 crystals, our DFT code and VASP agreed within 0.05 eV on a centre and 1 point on a share nine times in ten, but another choice of orbitals often changes a share by 10 to 60% of itself, and typically moves a centre by 0.1 eV, or by 0.3 for an early metal's d and 0.7 for a metal's p."}, "notes": ["Our DFT code projects the states on free atoms' orbitals, made orthogonal by Löwdin's method, and our own script averages over energy, so counts and shares are approximate.", "A shell's centre is the mean energy of the middle 80% of its filled states, over all its element's atoms, and its marks are the means around their 10% and 90% points. Its count includes its share of the bonds, so a formally empty shell has one too.", "Energies are from the Fermi level, and states are counted down to −12 eV, or −17 for Sc 3d, Ge 4s, Ge 4p and Si 3p. A shell may have gaps between its marks, so its centre is a mean and needn't be a level. Weight in a distant band can pull a mark far out, and the centre too.", "Densities of states are of both spins, and are converged to about 5%, except beside narrow peaks and in dips. Those at the Fermi level are averaged over about 0.1 eV, so beside a steep edge they take in its tail.", "The rest of the states lies in shells that aren't named, such as most elements' outer s, or in no orbital, as between the atoms. Most metals' empty p shells aren't projected on, so their neighbours' counts and shares take in part of that weight.", "The d shell of Sc is wide enough to take in part of the neighbours' states, so its weight in the filled states and at the Fermi level can be too high.", "These states are calculated without spin–orbit coupling, which would split Pt 5d."], "values": {"filled_shells": {"Sc 3d": {"electrons_per_atom": 2.0, "centre_eV": -2.71, "lower_mark_eV": -7.5, "upper_mark_eV": -0.6}, "Pt 5d": {"electrons_per_atom": 8.9, "centre_eV": -4.67, "lower_mark_eV": -6.7, "upper_mark_eV": -2.4}, "Ge 4s": {"electrons_per_atom": 1.4, "centre_eV": -9.09, "lower_mark_eV": -12.0, "upper_mark_eV": -2.7}, "Ge 4p": {"electrons_per_atom": 2.9, "centre_eV": -4.05, "lower_mark_eV": -8.5, "upper_mark_eV": -1.1}, "Si 3p": {"electrons_per_atom": 2.9, "centre_eV": -4.41, "lower_mark_eV": -8.4, "upper_mark_eV": -1.2}}, "states_at_the_fermi_level_per_eV_per_atom": 0.25, "mean_states_per_eV_per_atom_in_ranges_from_the_fermi_level": {"−1.5 to 0 eV": 0.37, "−0.3 to 0 eV": 0.21, "0 to 0.3 eV": 0.29, "0 to 1.5 eV": 0.44}, "shares_at_the_fermi_level_percent": {"Sc 3d": 43, "Si 3p": 20, "Pt 5d": 16, "Ge 4p": 9, "Ge 4s": 1, "the rest": 12}, "states_at_the_fermi_level_per_eV_per_atom_of_its_element": {"Sc 3d": 0.42, "Pt 5d": 0.16, "Ge 4s": 0.019, "Ge 4p": 0.17, "Si 3p": 0.13}}, "structure": {"cell": {"a": 10.311, "b": 4.011, "c": 6.37, "beta": 97.27}, "sites": [["Sc", "2a", 0, 0, 0], ["Sc", "2a", 0.179, 0, 0.5021], ["Pt", "2a", 0.2678, 0, 0.02], ["Pt", "2a", 0.8944, 0, 0.4996], ["Ge", "2a", 0.5134, 0, 0.6985], ["Si", "2a", 0.4723, 0, 0.2972], ["Si", "2a", 0.7059, 0, 0.2088], ["Si", "2a", 0.7514, 0, 0.7936]], "relaxed_in": "r²SCAN", "starting_structure": "a calculated one from the Open Quantum Materials Database"}, "ground_state": {"method": "r²SCAN", "program": "our DFT code", "energy_above_hull_meV_per_atom": 124, "magnetic_order": "none"}, "notes_on_the_results": {"notes": ["Within 1.5 eV of the Fermi level the density of states, per eV and atom and averaged over about 0.1 eV, is highest (0.71) at the upper end of that range. Within 1.5 eV of the Fermi level it is lowest (0.18) at −0.25 eV."]}, "run_times": {"this_property": ["Our DFT code, r²SCAN single point with density of states (8 atoms, 600 k-points, 3,564-point k-mesh for the density of states): 2.6 min on 16 vCPUs (Intel Xeon)."]}}